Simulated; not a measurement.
{"formula": "C5H7N3O3", "space_group": "P2_1/c", "property": "electric field gradients and quadrupole couplings", "method": {"name": "r²SCAN+rVV10", "program": "dft", "known_error": "In our tests on 74 crystals, 83 quadrupole couplings of various elements lay typically 10% from the measured ones, and within 25% four times in five, though small ones can be far off."}, "notes": ["The gradients are for atoms at rest. Vzz is the tensor's principal value of largest size. A coupling is the size of eQVzz/h, for the isotope's tabulated quadrupole moment Q (Stone, IAEA, INDC(NDS)-0833, 2021). A site's number counts its element's sites in the structure's order.", "Our tests had no ²H, and no ¹⁴N in a molecule. Where water or a CH₃, NH₃ or NH₄ group turns, a measured coupling is an average, and can be far smaller.", "The remaining notes are on the crystal's structure and ground state.", "In a crystal of molecules, the gap in r²SCAN+rVV10 was typically 35 to 45% narrower than by G₀W₀ in our tests."], "caution": "Some of these results are doubtful; see the notes after them.", "structure": {"cell": {"a": 9.192, "b": 6.729, "c": 10.547, "beta": 94.64}, "sites": [["C", "4e", 0.1317, 0.1143, 0.145], ["C", "4e", 0.1972, 0.0378, 0.2612], ["C", "4e", 0.2261, 0.1702, 0.0511], ["C", "4e", 0.3455, 0.0291, 0.2805], ["C", "4e", 0.3736, 0.1569, 0.0766], ["H", "4e", 0.0563, 0.7004, 0.456], ["H", "4e", 0.0804, 0.5914, 0.3096], ["H", "4e", 0.13, -0.0114, 0.3348], ["H", "4e", 0.1814, 0.2241, 0.9595], ["H", "4e", 0.4006, 0.5239, 0.8685], ["H", "4e", 0.4505, 0.1996, 0.0089], ["H", "4e", 0.4561, 0.579, 0.29], ["O", "4e", 0.1123, 0.6252, 0.0943], ["O", "4e", 0.2735, 0.5449, 0.2465], ["O", "4e", 0.3435, 0.6555, 0.0674], ["N", "4e", 0.0121, 0.6313, 0.3761], ["N", "4e", 0.2435, 0.6098, 0.1345], ["N", "4e", 0.4318, 0.0895, 0.1902]], "relaxed_in": "r²SCAN+rVV10", "starting_structure": "a measured one from the Crystallography Open Database"}, "values": {"sites": {"C1": {"Vzz_1e21_V_per_m2": 3.71, "asymmetry": 0.58}, "C2": {"Vzz_1e21_V_per_m2": 1.89, "asymmetry": 0.43}, "C3": {"Vzz_1e21_V_per_m2": 1.79, "asymmetry": 0.41}, "C4": {"Vzz_1e21_V_per_m2": -3.26, "asymmetry": 0.73}, "C5": {"Vzz_1e21_V_per_m2": -3.14, "asymmetry": 0.69}, "H1": {"Vzz_1e21_V_per_m2": 3.17, "asymmetry": 0.18, "isotope": "2H", "quadrupole_coupling_size_MHz": 0.219, "highest_NQR_line_MHz": 0.175}, "H2": {"Vzz_1e21_V_per_m2": 3.31, "asymmetry": 0.16, "isotope": "2H", "quadrupole_coupling_size_MHz": 0.229, "highest_NQR_line_MHz": 0.18}, "H3": {"Vzz_1e21_V_per_m2": 2.82, "asymmetry": 0.07, "isotope": "2H", "quadrupole_coupling_size_MHz": 0.195, "highest_NQR_line_MHz": 0.149}, "H4": {"Vzz_1e21_V_per_m2": 2.88, "asymmetry": 0.09, "isotope": "2H", "quadrupole_coupling_size_MHz": 0.199, "highest_NQR_line_MHz": 0.154}, "H5": {"Vzz_1e21_V_per_m2": 2.8, "asymmetry": 0.06, "isotope": "2H", "quadrupole_coupling_size_MHz": 0.193, "highest_NQR_line_MHz": 0.148}, "H6": {"Vzz_1e21_V_per_m2": 2.74, "asymmetry": 0.08, "isotope": "2H", "quadrupole_coupling_size_MHz": 0.19, "highest_NQR_line_MHz": 0.146}, "H7": {"Vzz_1e21_V_per_m2": 2.44, "asymmetry": 0.19, "isotope": "2H", "quadrupole_coupling_size_MHz": 0.168, "highest_NQR_line_MHz": 0.134}, "O1": {"Vzz_1e21_V_per_m2": 21.3, "asymmetry": 0.87, "isotope": "17O", "quadrupole_coupling_size_MHz": 13.2, "highest_NQR_line_MHz": 3.56}, "O2": {"Vzz_1e21_V_per_m2": 21.8, "asymmetry": 0.66, "isotope": "17O", "quadrupole_coupling_size_MHz": 13.5, "highest_NQR_line_MHz": 3.78}, "O3": {"Vzz_1e21_V_per_m2": 21.2, "asymmetry": 0.93, "isotope": "17O", "quadrupole_coupling_size_MHz": 13.1, "highest_NQR_line_MHz": 3.51}, "N1": {"Vzz_1e21_V_per_m2": -6.32, "asymmetry": 0.41, "Vzz_axis": "at 87° to the line to its nearest atom, an H", "isotope": "14N", "quadrupole_coupling_size_MHz": 3.13, "highest_NQR_line_MHz": 2.66}, "N2": {"Vzz_1e21_V_per_m2": 0.31, "asymmetry": 0.78, "Vzz_axis": "towards a neighbouring O", "isotope": "14N", "quadrupole_coupling_size_MHz": 0.152, "highest_NQR_line_MHz": 0.143}, "N3": {"Vzz_1e21_V_per_m2": 3.13, "asymmetry": 0.98, "isotope": "14N", "quadrupole_coupling_size_MHz": 1.55, "highest_NQR_line_MHz": 1.54}}}, "ground_state": {"method": "r²SCAN+rVV10", "program": "dft", "energy_above_hull_meV_per_atom": 359, "magnetic_order": "none"}, "notes_on_the_results": {"notes": ["By Löwdin's projections, N1's p orbital along the axis of Vzz holds 1.62 electrons, and the two across it 1.30 each on average; N2's p orbital along the axis of Vzz holds 0.98 electrons, and the two across it 1.07 each on average; N3's p orbital along the axis of Vzz holds 1.18 electrons, and the two across it 1.39 each on average. These counts move charge from anions to cations, so they compare only between sites with like neighbours, and to about 0.03 electron. In our tests such counts followed large changes of a gradient, but not always those of about 10%.", "Where the asymmetry is near 1, Vzz's sign and axis say little.", "The remaining notes are on the crystal's structure and ground state.", "Its volume ends 5% smaller than in the measured structure from which it began. The calculation leaves out thermal and zero-point expansion."]}, "run_times": {"this_property": ["r²SCAN+rVV10 single point with electric field gradients (72 atoms, 72 k-points): 30 s on 16 vCPUs (Intel Xeon).", "r²SCAN+rVV10 single point (72 atoms, 72 k-points): 27 s on 16 vCPUs (AMD EPYC).", "Together these used 15 vCPU-minutes."]}}